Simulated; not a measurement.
{"material": "amorphous SiO₂/largely crystalline HfO₂ with an oxide layer of 50% Li and 50% Mg", "family": "dipole layers between amorphous silica and largely crystalline hafnia", "design": {"dopant": "Li", "codopant": "Mg", "share": 50}, "added_cations_1e14_per_cm2": {"Li": 3.63, "Mg": 3.63}, "method": "Learned potentials made this structure. NEP89 quenched the two films, and PET-MAD relaxed them, and then, with every mass set to 25 u, melted the middle of the stack at 5000 K, held it at 3200 K for 4.5 ps, cooled it to 1400 K in 9 ps and then to 100 K, and relaxed it. r²SCAN at 500 eV (PAW, Γ point, dipole correction) then relaxed it for up to 12 steps, towards 0.12 eV/Å. Atoms tagged 0 stayed where the potentials put them, and those tagged 2 moved as one body. The undoped stacks' and crystalline oxides' values were calculated beforehand in the DFT code, with the same PAW files. A threshold shift is the vacuum step of a blank, which is the same stack with a layer of HfO₂, less this stack's.", "check_against_measurements": "This method missed its check: for six elements, differences between mean shifts were 0.32 V off, where 0.25 was allowed and predicting no change gives 0.44. That supports a large change's direction, and not its size. The other quantities are unchecked. No measured shift was compared for Li.", "limits": "There is no silicon channel, gate metal or fixed charge, and the layer was put at the interface by hand. The potentials have no explicit long-range electrostatics. PET-MAD's energies favour large dipoles more than r²SCAN's do, so it probably exaggerates differences between layers. The slab's free faces can set its gap. The melt's height is fixed by an assumed volume for each oxide, which the added thickness mostly repeats.", "note": "This is one small glass. Its step scatters from glass to glass by 0.6 to 1.2 V, depending on the layer, so only the mean of many is a prediction. A state's shares are as the DFT code divides it among the atoms, and another division would give other shares.", "zero_of_the_shifts": "The blank only adds HfO₂ to HfO₂, which should shift nothing, yet its vacuum step lies 0.26 ± 0.05 V from that of the stack with no layer, for an unknown cause. So the zero of these shifts is unsure by about that much, and those from the blank were mostly more negative than the measured ones.", "threshold_shift_of_all_cells_V": {"mean": -0.678, "standard_error": 0.085, "cells": 128, "mean_from_the_stack_with_no_layer": -0.414}, "r2SCAN": {"vacuum_step_hafnia_less_silica_eV": -0.994, "slab_gap_eV": 4.24, "highest_filled_state_shares": {"Si": 0.03, "O": 0.94, "Hf": 0.0, "Li": 0.01, "Mg": 0.02}, "lowest_empty_state_shares": {"Si": 0.0, "O": 0.39, "Hf": 0.61, "Li": 0.0, "Mg": 0.0}, "threshold_shift_V": -0.254, "largest_force_left_eV_per_angstrom": 0.046, "dopants": {"Li": {"effective_coordination_number": 3.38, "oxygen_bond_angstrom": 2.018, "share_of_its_oxygens_on_Si": 0.64, "share_of_its_oxygens_on_Hf": 0.5}, "Mg": {"effective_coordination_number": 3.9, "oxygen_bond_angstrom": 1.967, "share_of_its_oxygens_on_Si": 0.57, "share_of_its_oxygens_on_Hf": 0.64}}, "Si_O_Si_bridges": 42, "oxygens_on_one_Si": 12, "O_O_bonds": 0}, "structure_from_the_learned_potentials": {"cell_angstrom": [10.5, 10.5, 28.0], "elements": "Si O O O O O O Si O Si O O Si O Si Si O O O O O O O Si O Si Si Si O Si O O Si O Si O O O Si Si O O O O O O Si Si O O O O O O Si Si O O O O O Si Si O O O O Si O Si O Si Hf O O Hf O O Hf Hf Hf O O Hf O O Hf O O O O O O Hf Hf O O Hf O O O O O O O O Hf O O Hf O O Hf Hf O O Hf O O O O O O Hf O Hf O O O Hf O O O Hf Hf Hf Hf O O O O O Hf Hf Li O Mg O Li O Li O O Mg Mg Li Mg O", "tags": "11101010101011101001100101010110001111101001011000011100110100110100000121111222111222112121221211121112111222122122121122212111121221212121222211111111111111", "positions_angstrom": [[6.453, 3.888, 13.201], [2.668, 8.842, 11.833], [9.684, 5.27, 14.277], [4.388, 4.452, 6.254], [1.749, 6.335, 11.266], [7.135, 4.186, 6.187], [4.462, 1.105, 15.567], [8.097, 5.47, 6.563], [6.021, 3.178, 11.773], [2.338, 1.19, 5.999], [6.474, 1.399, 9.984], [5.652, 2.505, 7.632], [5.494, 7.349, 9.811], [6.789, 6.344, 10.175], [9.318, 5.227, 12.669], [0.326, 8.301, 8.624], [8.001, 8.999, 11.806], [5.387, 7.601, 8.232], [7.51, 8.94, 7.166], [8.552, 1.834, 11.693], [3.864, 6.174, 12.606], [2.685, 3.723, 7.967], [7.8, 0.941, 7.756], [2.522, 2.248, 11.602], [9.202, 10.196, 5.61], [7.234, 2.476, 10.954], [0.176, 9.542, 5.942], [2.485, 5.333, 12.428], [9.549, 5.746, 5.862], [1.403, 9.096, 12.903], [9.25, 6.759, 12.085], [5.148, 8.707, 5.97], [6.307, 1.23, 8.404], [0.181, 9.492, 7.556], [2.552, 7.646, 10.674], [5.622, 5.046, 13.971], [9.61, 8.177, 9.728], [3.938, 7.017, 10.138], [7.34, 5.067, 9.286], [5.132, 10.328, 6.227], [7.853, 4.545, 12.782], [1.743, 5.409, 6.027], [5.978, 4.854, 8.468], [2.663, 3.904, 11.664], [0.517, 6.892, 7.834], [3.07, 1.836, 10.037], [4.986, 6.533, 13.714], [0.481, 6.482, 6.26], [0.49, 7.967, 5.474], [2.345, 2.781, 5.541], [3.814, 0.568, 5.681], [5.744, 8.698, 10.655], [1.717, 8.377, 9.485], [10.228, 4.435, 11.638], [2.765, 4.144, 6.396], [6.256, 7.944, 6.902], [7.872, 3.704, 10.025], [6.08, 7.535, 13.038], [8.501, 5.274, 8.138], [5.742, 10.178, 12.734], [6.557, 0.323, 5.564], [7.849, 10.387, 6.495], [6.414, 8.879, 12.155], [0.05, 9.088, 11.966], [1.267, 0.123, 5.369], [0.853, 2.89, 9.323], [5.297, 0.058, 7.852], [2.272, 2.344, 8.712], [1.971, 1.234, 7.582], [5.749, 4.013, 7.078], [7.004, 6.656, 6.283], [9.33, 8.194, 11.365], [10.12, 2.265, 22.196], [5.252, 3.669, 17.559], [9.614, 2.337, 14.776], [0.894, 5.915, 18.412], [10.341, 0.173, 17.633], [3.722, 4.013, 22.622], [2.28, 7.512, 21.1], [4.871, 5.762, 22.188], [0.915, 2.141, 18.366], [10.072, 5.526, 16.943], [4.997, 0.805, 18.438], [10.118, 5.764, 22.204], [6.12, 5.763, 20.603], [6.162, 0.512, 22.57], [6.433, 2.262, 18.534], [1.724, 4.063, 18.859], [8.97, 7.515, 22.631], [1.429, 7.92, 13.99], [8.974, 0.521, 22.63], [2.07, 0.411, 18.999], [8.971, 4.013, 22.626], [4.869, 9.259, 22.194], [0.942, 9.216, 18.481], [0.87, 9.257, 20.619], [6.333, 2.62, 14.161], [9.981, 1.098, 13.325], [7.14, 7.522, 18.879], [0.913, 4.016, 22.568], [9.197, 10.378, 14.677], [4.359, 7.119, 15.071], [1.98, 6.192, 16.657], [3.398, 9.261, 20.806], [4.765, 9.071, 17.326], [7.205, 1.89, 16.703], [0.678, 6.395, 15.083], [8.649, 2.265, 20.806], [0.914, 0.514, 22.569], [7.535, 7.514, 21.097], [9.949, 7.882, 15.72], [3.722, 7.512, 22.621], [10.121, 9.263, 22.206], [3.569, 7.516, 16.834], [8.648, 9.266, 20.819], [3.394, 5.762, 20.805], [8.909, 0.904, 16.362], [0.877, 2.263, 20.613], [7.39, 4.002, 19.039], [7.514, 0.554, 19.04], [0.868, 5.767, 20.617], [3.401, 2.261, 20.812], [6.163, 4.019, 22.569], [6.24, 5.554, 18.316], [3.723, 0.51, 22.625], [6.382, 9.458, 18.433], [2.403, 2.139, 17.102], [3.534, 1.44, 12.509], [2.203, 9.246, 16.837], [7.536, 0.515, 21.102], [2.145, 7.516, 18.931], [8.647, 5.765, 20.816], [6.162, 7.509, 22.565], [8.642, 7.447, 17.104], [7.533, 4.015, 21.097], [3.532, 0.423, 17.12], [4.869, 2.262, 22.201], [10.08, 7.63, 18.548], [6.123, 2.269, 20.618], [4.452, 6.25, 17.998], [0.912, 7.514, 22.578], [6.123, 9.258, 20.612], [2.284, 4.012, 21.096], [2.285, 0.511, 21.098], [3.309, 3.855, 17.601], [1.206, 10.466, 13.727], [10.09, 2.758, 10.71], [0.937, 1.873, 11.912], [1.031, 4.751, 10.153], [9.819, 2.64, 17.334], [4.166, 10.406, 11.5], [1.785, 5.202, 13.84], [7.814, 9.346, 17.009], [5.584, 2.689, 15.88], [9.374, 3.984, 15.899], [0.431, 9.391, 15.23], [5.006, 1.134, 13.694], [7.355, 5.944, 16.75]]}, "structure_after_r2SCAN": {"cell_angstrom": [10.5, 10.5, 28.0], "elements": "Si O O O O O O Si O Si O O Si O Si Si O O O O O O O Si O Si Si Si O Si O O Si O Si O O O Si Si O O O O O O Si Si O O O O O O Si Si O O O O O Si Si O O O O Si O Si O Si Hf O O Hf O O Hf Hf Hf O O Hf O O Hf O O O O O O Hf Hf O O Hf O O O O O O O O Hf O O Hf O O Hf Hf O O Hf O O O O O O Hf O Hf O O O Hf O O O Hf Hf Hf Hf O O O O O Hf Hf Li O Mg O Li O Li O O Mg Mg Li Mg O", "tags": "11101010101011101001100101010110001111101001011000011100110100110100000121111222111222112121221211121112111222122122121122212111121221212121222211111111111111", "positions_angstrom": [[6.682, 3.962, 13.173], [2.81, 8.934, 11.718], [9.94, 5.333, 14.255], [4.388, 4.452, 6.254], [1.885, 6.398, 11.286], [7.135, 4.186, 6.187], [4.869, 1.153, 15.53], [8.097, 5.47, 6.563], [6.164, 3.247, 11.775], [2.338, 1.19, 5.999], [6.506, 1.412, 9.986], [5.652, 2.505, 7.632], [5.565, 7.366, 9.806], [6.828, 6.333, 10.17], [9.516, 5.323, 12.665], [0.326, 8.301, 8.624], [8.138, 9.097, 11.81], [5.387, 7.601, 8.232], [7.51, 8.94, 7.166], [8.65, 1.854, 11.668], [4.089, 6.194, 12.553], [2.685, 3.723, 7.967], [7.8, 0.941, 7.756], [2.675, 2.322, 11.566], [9.202, 10.196, 5.61], [7.323, 2.475, 10.933], [0.176, 9.542, 5.942], [2.695, 5.385, 12.371], [9.549, 5.746, 5.862], [1.59, 9.152, 12.837], [9.442, 6.869, 12.134], [5.148, 8.707, 5.97], [6.307, 1.23, 8.404], [0.181, 9.492, 7.556], [2.634, 7.699, 10.618], [5.825, 5.084, 13.97], [9.654, 8.221, 9.755], [4.012, 7.049, 10.12], [7.352, 5.053, 9.281], [5.132, 10.328, 6.227], [8.035, 4.676, 12.729], [1.743, 5.409, 6.027], [5.978, 4.854, 8.468], [2.809, 3.982, 11.539], [0.517, 6.892, 7.834], [3.134, 1.851, 10.0], [5.203, 6.568, 13.666], [0.481, 6.482, 6.26], [0.49, 7.967, 5.474], [2.345, 2.781, 5.541], [3.814, 0.568, 5.681], [5.878, 8.722, 10.617], [1.747, 8.374, 9.441], [10.379, 4.522, 11.601], [2.765, 4.144, 6.396], [6.256, 7.944, 6.902], [7.928, 3.693, 9.983], [6.283, 7.567, 12.978], [8.501, 5.274, 8.138], [5.855, 10.222, 12.68], [6.557, 0.323, 5.564], [7.849, 10.387, 6.495], [6.55, 8.927, 12.112], [0.194, 9.202, 11.95], [1.267, 0.123, 5.369], [0.873, 2.887, 9.328], [5.297, 0.058, 7.852], [2.272, 2.344, 8.712], [1.971, 1.234, 7.582], [5.749, 4.013, 7.078], [7.004, 6.656, 6.283], [9.463, 8.286, 11.395], [10.633, 2.359, 22.131], [5.703, 3.737, 17.537], [9.944, 2.384, 14.74], [1.335, 5.992, 18.34], [10.817, 0.237, 17.586], [4.235, 4.107, 22.558], [2.793, 7.606, 21.036], [5.384, 5.856, 22.124], [1.397, 2.224, 18.304], [10.471, 5.575, 16.908], [5.496, 0.872, 18.379], [10.632, 5.858, 22.14], [6.633, 5.857, 20.539], [6.675, 0.606, 22.505], [6.915, 2.364, 18.482], [2.194, 4.152, 18.788], [9.484, 7.609, 22.566], [1.676, 7.932, 13.864], [9.487, 0.615, 22.566], [2.564, 0.49, 18.937], [9.485, 4.106, 22.561], [5.382, 9.353, 22.13], [1.404, 9.295, 18.432], [1.383, 9.351, 20.554], [6.661, 2.67, 14.104], [10.215, 1.128, 13.305], [7.609, 7.603, 18.829], [1.426, 4.109, 22.504], [9.534, 10.408, 14.693], [4.623, 7.204, 15.014], [2.352, 6.307, 16.581], [3.911, 9.355, 20.742], [5.205, 9.12, 17.311], [7.66, 2.026, 16.636], [1.0, 6.424, 15.033], [9.162, 2.359, 20.742], [1.427, 0.608, 22.504], [8.049, 7.608, 21.033], [10.339, 7.954, 15.685], [4.235, 7.606, 22.557], [10.634, 9.357, 22.142], [3.966, 7.588, 16.831], [9.162, 9.36, 20.755], [3.907, 5.856, 20.741], [9.321, 0.948, 16.374], [1.39, 2.357, 20.549], [7.884, 4.099, 18.971], [8.016, 0.654, 18.962], [1.381, 5.861, 20.553], [3.914, 2.355, 20.748], [6.676, 4.113, 22.505], [6.685, 5.637, 18.273], [4.236, 0.604, 22.561], [6.83, 9.557, 18.388], [2.879, 2.219, 17.052], [3.728, 1.564, 12.471], [2.64, 9.332, 16.776], [8.05, 0.609, 21.038], [2.633, 7.596, 18.85], [9.16, 5.859, 20.752], [6.675, 7.603, 22.5], [9.064, 7.52, 17.077], [8.046, 4.109, 21.033], [3.985, 0.476, 17.101], [5.382, 2.356, 22.137], [10.548, 7.712, 18.493], [6.636, 2.363, 20.554], [4.883, 6.271, 17.913], [1.426, 7.608, 22.514], [6.636, 9.352, 20.548], [2.797, 4.106, 21.032], [2.799, 0.605, 21.034], [3.772, 3.956, 17.553], [1.472, 10.516, 13.675], [10.16, 2.823, 10.741], [1.099, 1.954, 11.909], [1.198, 4.755, 10.175], [10.283, 2.698, 17.296], [4.29, 10.468, 11.492], [2.049, 5.186, 13.802], [8.25, 9.436, 16.976], [5.99, 2.734, 15.851], [9.708, 4.024, 15.892], [0.822, 9.457, 15.216], [5.236, 1.243, 13.628], [7.775, 6.026, 16.696]]}, "run_times": ["melt and quench of 2 cells with the learned potential PET-MAD, 64 runs (158 atoms): 2,810 to 4,881 s each on 4 vCPUs (AMD EPYC, Intel Xeon).", "r²SCAN relaxation, 128 runs (158 atoms): 86 to 916 s each on 16 vCPUs (AMD EPYC, Intel Xeon).", "HSE06 single point, 4 runs (158 atoms): 367 to 1,049 s each on 16 vCPUs (AMD EPYC, Intel Xeon)."]}